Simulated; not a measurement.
{"formula": "Ba2V3HP6O22", "space_group": "P-1", "property": "magnetic ordering temperature, exchange couplings and magnons", "method": {"name": "r²SCAN+U (U = 1 eV on V) fit to collinear orders' energies, with a classical Monte Carlo", "program": "The DFT code and UppASD 6.0.2", "known_error": "On oxides and fluorides with a U it was mostly too low, and came within a quarter of the measured ordering temperature for 7 of 9 in our first test but only 1 of 11 in a second, where it gave 0.1 to 2 times the measured one, and it was far too high for a ferromagnetic iodide."}, "notes": ["These values belong to the calculated collinear order, which may well not be the real one, and another order would have others.", "The couplings are from the energies of collinear orders, with the relaxed crystal held. 26 runs were made, in cells of up to 68 atoms. The k-meshes have 12 to 24 points.", "The Curie–Weiss temperature is much rougher than an ordering temperature, and can have the wrong sign where couplings compete.", "A coupling's neighbours are the number of such pairs that an atom of its first site has, on average.", "With the same couplings, quantum spins S would have mean-field and Curie–Weiss temperatures (S + 1)/S times as large as these classical ones.", "With a U the couplings and magnons may still be too strong. Classical spins order too low, which can hide that in the temperature.", "An element's sites are numbered as they come in the structure.", "The remaining notes are on the crystal's structure and ground state.", "In our tests on oxides, the gap in r²SCAN with a U missed measured ones by 0.5 eV on average, and was about as often too wide as too narrow.", "r²SCAN+U can choose the wrong magnetic order, or give one to a crystal that really has none."], "caution": "The crystal's structure or ground state is in some doubt; see the notes after the results.", "structure": {"cell": {"a": 4.846, "b": 7.946, "c": 11.333, "alpha": 88.58, "beta": 89.42, "gamma": 87.16}, "sites": [["Ba", "2i", 0.2688, 0.9942, 0.3229], ["V", "1a", 0, 0, 0], ["V", "2i", 0.2815, 0.5051, 0.297], ["H", "1h", 0.5, 0.5, 0.5], ["P", "2i", 0.1813, 0.7052, 0.5507], ["P", "2i", 0.234, 0.3031, 0.8424], ["P", "2i", 0.4747, 0.2427, 0.0746], ["O", "2i", 0.0134, 0.436, 0.8102], ["O", "2i", 0.0799, 0.3194, 0.3743], ["O", "2i", 0.1349, 0.1235, 0.8465], ["O", "2i", 0.1313, 0.6811, 0.4188], ["O", "2i", 0.2319, 0.7981, 0.9652], ["O", "2i", 0.2718, 0.8838, 0.5702], ["O", "2i", 0.3067, 0.0845, 0.0922], ["O", "2i", 0.3247, 0.3532, 0.9718], ["O", "2i", 0.4095, 0.5659, 0.5863], ["O", "2i", 0.4628, 0.3403, 0.1862], ["O", "2i", 0.4901, 0.307, 0.7619]], "relaxed_in": "r²SCAN+U (U = 1 eV on V)", "starting_structure": "a calculated one from the Materials Project"}, "values": {"curie_temperature_K": 5.2, "mean_field_temperature_K": 7.8, "curie_weiss_temperature_K": 7.5, "model_keeps_the_order": true, "magnon_bandwidth_meV": 3.4, "spin_wave_stiffness_meV_Å2": 7.2, "exchange_stiffness_pJ_per_m": 0.04, "mean_spins_with_what_they_induce_μB": {"V1": 2.0, "V2": 2.0}, "chief_couplings": [{"pair": "V1–V1", "distance_Å": 4.85, "neighbours": 2, "J_meV": 0.26}, {"pair": "V2–V2", "distance_Å": 4.85, "neighbours": 2, "J_meV": 0.2}, {"pair": "V2–V2", "distance_Å": 5.08, "neighbours": 1, "J_meV": 0.21}, {"pair": "V2–V2", "distance_Å": 5.33, "neighbours": 1, "J_meV": -0.07}, {"pair": "V2–V2", "distance_Å": 7.04, "neighbours": 1, "J_meV": -0.01}, {"pair": "V2–V2", "distance_Å": 7.29, "neighbours": 1, "J_meV": 0.03}, {"pair": "V2–V2", "distance_Å": 7.95, "neighbours": 2, "J_meV": 0.0}, {"pair": "V1–V2", "distance_Å": 5.25, "neighbours": 2, "J_meV": 0.35}, {"pair": "V1–V2", "distance_Å": 5.53, "neighbours": 2, "J_meV": 0.37}, {"pair": "V1–V2", "distance_Å": 6.21, "neighbours": 2, "J_meV": 0.2}, {"pair": "V1–V2", "distance_Å": 6.28, "neighbours": 2, "J_meV": 0.13}, {"pair": "V1–V2", "distance_Å": 8.95, "neighbours": 2, "J_meV": 0.0}, {"pair": "V1–V2", "distance_Å": 9.03, "neighbours": 2, "J_meV": 0.0}]}, "ground_state": {"method": "r²SCAN+U", "program": "dft", "energy_above_hull_meV_per_atom": 0, "magnetic_order": "ferromagnetic", "kind_of_order_is_decided_in_this_method": false}, "notes_on_the_results": {"notes": ["They are fitted to E = −Σ J e·e over pairs of unit vectors, so a positive J favours parallel spins. There are 16 couplings, out to 9.1 Å, which take in those of longer bonds. Of the couplings, 3 are too small to tell from none, and taken as none. The fit has no separate term for 4 bonds within that reach. The fit misses the energies by 0.00 meV per spin, where those energies span 1.5 meV per spin.", "All of one atom's couplings add up to: V1 +2.62, V2 +1.60 meV.", "In the model this order is stable against every small turn, so no spiral, canting or other order lies lower.", "The magnons are from linear spin-wave theory without anisotropy. Their stiffness is the geometric mean of three principal values that run from 3.6 to 11 meV Å².", "The remaining notes are on the crystal's structure and ground state.", "The magnetic order is undecided, since the lowest states are too close to rank with confidence."]}, "run_times": {"this_property": ["r²SCAN+U single point, 26 runs (spin-polarised): from 19 s (34 atoms, 24 k-points) to 63 s (68 atoms, 16 k-points) on 16 vCPUs (AMD EPYC), summing to 16 min.", "UppASD, classical Heisenberg Monte Carlo temperature scan with the model's ground state and spin waves (3 spins and 21 couplings per cell, supercells of some thousands of spins): 16 s on 16 vCPUs (AMD EPYC).", "Together these used 4.4 vCPU-hours."]}}